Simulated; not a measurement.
{"formula": "K3InNp2S6", "space_group": "C2/m", "property": "orbital make-up of the electronic states", "method": {"name": "r²SCAN+rVV10, with Löwdin's projections of the states", "program": "our DFT code", "known_error": "In our tests on 61 crystals, our DFT code and VASP agreed within 0.05 eV on a centre and 1 point on a share nine times in ten, but another choice of orbitals often changes a share by 10 to 60% of itself, and typically moves a centre by 0.1 eV, or by 0.3 for an early metal's d and 0.7 for a metal's p."}, "notes": ["Our DFT code projects the states on free atoms' orbitals, made orthogonal by Löwdin's method, and our own script averages over energy, so counts and shares are approximate.", "A shell's centre is the mean energy of the middle 80% of its filled states, over all its element's atoms, and its marks are the means around their 10% and 90% points. Its count includes its share of the bonds, so a formally empty shell has one too.", "Energies are from the valence-band top, and states are counted down to −12 eV, or −17 for K 3p, In 5s, In 5p, Np 6d and S 3p. A shell may have gaps between its marks, so its centre is a mean and needn't be a level. Weight in a distant band can pull a mark far out, and the centre too.", "In reality the 5f states of Np are much changed by spin–orbit coupling and by correlation, which are left out, so their figures are only a rough guide.", "The shares of the highest filled and the lowest empty state are means over any states that are degenerate with them. Those within 0.3 eV can differ, since a flatter band nearby can outweigh that state.", "The rest of the states lies in shells that aren't named, such as most elements' outer s, or in no orbital, as between the atoms. Most metals' empty p shells aren't projected on, so their neighbours' counts and shares take in part of that weight.", "The d shell of Np is wide enough to take in part of the neighbours' states, so its weight in the filled states can be too high.", "These states are calculated without spin–orbit coupling, which would split In 5p.", "The remaining notes are on the crystal's structure and ground state.", "A partly filled 5f shell has several states in r²SCAN, and a calculation can end in one that is up to 0.1 eV per atom above the lowest, with another gap and another ranking of the magnetic orders.", "The ground state's moments on neptunium are the spins alone, without the orbital moments that spin–orbit coupling brings. The real moments on neptunium, and their order, may be quite different, or they may vanish.", "r²SCAN puts the filled 5f levels of neptunium too high and the empty ones too low, so the real gap may be much wider than r²SCAN's.", "With spin–orbit coupling a gap in r²SCAN+rVV10 is usually too narrow, so it needn't be nearer the real one than the gap without.", "r²SCAN+rVV10 can choose the wrong magnetic order, or give one to a crystal that really has none."], "caution": "The crystal's structure or ground state is in some doubt; see the notes after the results.", "values": {"filled_shells": {"K 3p": {"electrons_per_atom": 6.0, "centre_eV": -14.59, "lower_mark_eV": -14.8, "upper_mark_eV": -14.3}, "In 5s": {"electrons_per_atom": 0.9, "centre_eV": -6.95, "lower_mark_eV": -13.0, "upper_mark_eV": -3.8}, "In 5p": {"electrons_per_atom": 1.5, "centre_eV": null, "lower_mark_eV": null, "upper_mark_eV": -3.7}, "Np 6d": {"electrons_per_atom": 1.9, "centre_eV": null, "lower_mark_eV": null, "upper_mark_eV": -2.4}, "Np 5f": {"electrons_per_atom": 4.2, "centre_eV": -0.68, "lower_mark_eV": -2.2, "upper_mark_eV": -0.2}, "S 3p": {"electrons_per_atom": 4.8, "centre_eV": -3.21, "lower_mark_eV": -4.7, "upper_mark_eV": -2.4}}, "shares_within_0.3_eV_of_the_valence_band_top_percent": {"Np 5f": 78, "S 3p": 17, "Np 6d": 3, "the rest": 2}, "shares_within_0.3_eV_of_the_conduction_band_bottom_percent": {"Np 6d": 39, "In 5s": 29, "S 3p": 16, "Np 5f": 7, "the rest": 7}, "shares_of_the_highest_filled_state_percent": {"Np 5f": 70, "S 3p": 27, "Np 6d": 2, "the rest": 1}, "shares_of_the_lowest_empty_state_percent": {"Np 6d": 47, "In 5s": 32, "S 3p": 12, "the rest": 8}, "other_spins_edge_below_the_valence_band_top_eV": 2.14, "other_spins_edge_above_the_conduction_band_bottom_eV": 0.34, "top_and_bottom_have_opposite_spins": false}, "structure": {"cell": {"a": 7.071, "b": 12.25, "c": 7.617, "beta": 108.06}, "sites": [["K", "2a", 0, 0, 0], ["K", "4g", 0, 0.3325, 0], ["In", "2d", 0, 0.5, 0.5], ["Np", "4h", 0, 0.1665, 0.5], ["S", "4i", 0.2481, 0, 0.7039], ["S", "8j", 0.2719, 0.1601, 0.2961]], "relaxed_in": "r²SCAN+rVV10", "starting_structure": "a calculated one from the Alexandria database"}, "ground_state": {"method": "r²SCAN+rVV10", "program": "our DFT code", "energy_above_hull_meV_per_atom": 37, "magnetic_order": "ferromagnetic", "kind_of_order_is_decided_in_this_method": false}, "notes_on_the_results": {"notes": ["Part of In 5p lies far down, among the s bands, which pull its lower mark down to −13.2 eV, and can pull its centre too, which comes out at −6.83 eV, so neither is given as a value.", "Part of Np 6d lies far down, among the s bands, which pull its lower mark down to −13.0 eV, and can pull its centre too, which comes out at −5.07 eV, so neither is given as a value.", "The highest energy at which K 3p holds most of the states is −14.43 eV, and the next band begins 0.55 eV above that.", "The remaining notes are on the crystal's structure and ground state.", "The magnetic order is undecided, since the lowest states are too close to rank with confidence."]}, "run_times": {"this_property": ["Our DFT code, r²SCAN+rVV10 single point with density of states (12 atoms, 100 k-points, 800-point k-mesh for the density of states, spin-polarised): 2.8 min on 16 vCPUs (Intel Xeon)."]}}